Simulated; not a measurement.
{"material": "amorphous SiO₂/largely crystalline HfO₂ with an oxide layer of 75% Nd and 25% Sm", "family": "dipole layers between amorphous silica and largely crystalline hafnia", "design": {"dopant": "Sm", "codopant": "Nd", "share": 75}, "added_cations_1e14_per_cm2": {"Nd": 5.44, "Sm": 1.81}, "method": "Learned potentials made this structure. NEP89 quenched the two films, and PET-MAD relaxed them, and then, with every mass set to 25 u, melted the middle of the stack at 5000 K, held it at 3200 K for 4.5 ps, cooled it to 1400 K in 9 ps and then to 100 K, and relaxed it. r²SCAN in our DFT code at 500 eV (PAW, Γ point, dipole correction) then relaxed it for up to 12 steps, towards 0.12 eV/Å. Atoms tagged 0 stayed where the potentials put them, and those tagged 2 moved as one body. The undoped stacks' and crystalline oxides' values were calculated beforehand in our DFT code, with the same PAW files. A threshold shift is the vacuum step of a blank, which is the same stack with a layer of HfO₂, less this stack's. The learned potential is poor for open 4f shells, so it melted La in place of Nd, and only the DFT relaxation tells the two apart. There Nd is trivalent, with its 4f electrons held in the core, so their levels are left out of the gap. The learned potential is poor for open 4f shells, so it melted Y in place of Sm, and only the DFT relaxation tells the two apart. There Sm is trivalent, with its 4f electrons held in the core, so their levels are left out of the gap.", "check_against_measurements": "This method missed its check: for six elements, differences between mean shifts were 0.32 V off, where 0.25 was allowed and predicting no change gives 0.44. That supports a large change's direction, and not its size. The other quantities are unchecked. No measured shift was compared for Nd. No measured shift was compared for Sm.", "limits": "There is no silicon channel, gate metal or fixed charge, and the layer was put at the interface by hand. The potentials have no explicit long-range electrostatics. PET-MAD's energies favour large dipoles more than r²SCAN's do, so it probably exaggerates differences between layers. The slab's free faces can set its gap. The melt's height is fixed by an assumed volume for each oxide, which the added thickness mostly repeats.", "note": "This is one small glass. Its step scatters from glass to glass by 0.6 to 1.2 V, depending on the layer, so only the mean of many is a prediction. A state's shares are as our DFT code divides it among the atoms, and another division would give other shares.", "caution": "Some of these results are doubtful; see the notes after them.", "zero_of_the_shifts": "The blank only adds HfO₂ to HfO₂, which should shift nothing, yet its vacuum step lies 0.26 ± 0.05 V from that of the stack with no layer, for an unknown cause. So the zero of these shifts is unsure by about that much, and those from the blank were mostly more negative than the measured ones.", "threshold_shift_of_all_cells_V": {"mean": -0.48, "standard_error": 0.07, "cells": 128, "mean_from_the_stack_with_no_layer": -0.215}, "r2SCAN": {"vacuum_step_hafnia_less_silica_eV": -0.79, "slab_gap_eV": 4.339, "highest_filled_state_shares": {"Si": 0.02, "O": 0.95, "Hf": 0.01, "Sm": 0.01, "Nd": 0.01}, "lowest_empty_state_shares": {"Si": 0.01, "O": 0.41, "Hf": 0.56, "Sm": 0.0, "Nd": 0.01}, "threshold_shift_V": -0.836, "largest_force_left_eV_per_angstrom": 0.106, "dopants": {"Nd": {"effective_coordination_number": 5.94, "oxygen_bond_angstrom": 2.403, "share_of_its_oxygens_on_Si": 0.52, "share_of_its_oxygens_on_Hf": 0.52}, "Sm": {"effective_coordination_number": 5.27, "oxygen_bond_angstrom": 2.335, "share_of_its_oxygens_on_Si": 0.73, "share_of_its_oxygens_on_Hf": 0.27}}, "Si_O_Si_bridges": 40, "oxygens_on_one_Si": 16, "O_O_bonds": 0}, "structure_from_the_learned_potentials": {"cell_angstrom": [10.5, 10.5, 29.0], "elements": "Si Si O O Si O O Si O Si Si Si O O O O Si Si O O O O Si O O O O O Si O Si O O O O O Si O Si O Si O O O O O O O O O Si O Si Si Si Si O Si O O O O O Si Si O O O O O O Si O O O O O O Hf O O O O O Hf O O Hf O Hf O O Hf O O O Hf Hf O Hf Hf O O Hf O O O O Hf Hf O Hf Hf Hf O O O O Hf O O O O O O O Hf O Hf Hf O O Hf O O O O Hf Hf Hf O Hf O O Sm O Nd Nd Nd O O O Sm O O O O O O Nd O Nd O Nd", "tags": "10011110111001011101001010100101101010011100011111101000111000010011101011221221211222222111112112122221121222212121111222111111212221212121112211111111111111111111", "positions_angstrom": [[6.712, 4.954, 13.275], [10.06, 7.42, 6.144], [2.42, 7.739, 7.282], [3.584, 7.986, 9.582], [2.353, 1.212, 12.289], [0.588, 3.531, 9.222], [6.385, 5.297, 10.033], [6.4, 3.985, 6.69], [9.479, 10.419, 12.509], [8.384, 1.53, 16.88], [8.832, 1.221, 11.831], [7.18, 6.887, 5.837], [9.618, 8.591, 7.196], [5.209, 2.988, 18.45], [2.889, 2.609, 8.206], [0.729, 9.528, 9.74], [10.09, 3.391, 10.444], [7.769, 4.824, 9.381], [6.654, 5.325, 5.748], [10.414, 4.566, 11.538], [2.307, 5.9, 5.486], [6.117, 7.909, 5.107], [5.09, 4.826, 10.871], [0.992, 3.598, 6.68], [4.215, 3.952, 9.851], [8.722, 7.001, 5.278], [9.91, 7.073, 12.206], [6.251, 1.048, 8.254], [8.091, 9.01, 7.56], [5.684, 4.101, 12.228], [3.432, 8.661, 8.132], [2.175, 1.053, 10.608], [3.708, 1.958, 12.835], [0.709, 1.144, 8.128], [8.533, 3.545, 10.003], [4.889, 4.062, 7.26], [9.31, 5.784, 11.572], [2.571, 5.163, 7.961], [4.986, 8.916, 5.732], [2.381, 7.723, 12.035], [1.637, 0.215, 9.225], [2.439, 10.185, 12.862], [0.806, 8.001, 5.24], [0.138, 6.085, 6.905], [6.625, 2.439, 6.109], [5.677, 0.062, 10.565], [8.095, 0.898, 10.404], [8.165, 5.094, 12.513], [10.133, 2.04, 11.274], [8.779, 6.032, 9.985], [3.705, 7.573, 11.125], [2.778, 10.134, 8.125], [2.572, 8.653, 13.37], [1.266, 2.675, 8.015], [3.678, 4.028, 8.326], [6.469, 0.862, 6.629], [4.177, 6.053, 11.285], [5.966, 9.602, 11.863], [6.086, 6.329, 13.648], [7.447, 4.266, 7.889], [7.717, 10.283, 6.573], [4.834, 8.659, 7.338], [3.55, 8.438, 5.045], [6.877, 0.311, 9.544], [1.484, 5.181, 6.735], [7.299, 7.582, 7.323], [1.211, 1.905, 13.303], [7.664, 9.429, 9.046], [7.95, 2.102, 12.821], [5.354, 0.035, 5.704], [5.922, 10.377, 13.288], [2.321, 7.546, 5.667], [2.411, 0.895, 20.289], [8.348, 3.058, 17.611], [3.586, 4.313, 23.904], [6.031, 7.807, 23.951], [7.924, 8.834, 18.04], [6.35, 6.055, 22.139], [7.467, 0.807, 22.419], [2.297, 7.721, 20.345], [3.63, 6.052, 21.943], [6.372, 7.311, 16.418], [1.993, 9.513, 18.547], [8.884, 9.555, 21.942], [7.468, 4.306, 22.425], [8.838, 7.807, 23.9], [3.584, 0.808, 23.894], [2.219, 7.804, 22.421], [6.026, 0.803, 23.944], [10.105, 4.292, 17.333], [7.665, 0.83, 20.259], [1.145, 0.457, 16.432], [8.787, 9.668, 19.723], [4.88, 2.699, 15.774], [8.832, 0.809, 23.896], [9.062, 5.428, 15.997], [0.992, 7.617, 18.662], [10.132, 6.055, 23.528], [4.823, 7.905, 20.069], [2.219, 4.306, 22.425], [4.884, 9.553, 23.523], [6.349, 2.557, 22.137], [1.104, 9.556, 22.141], [8.583, 7.39, 16.584], [4.825, 0.731, 19.491], [6.03, 4.302, 23.955], [10.269, 0.588, 20.092], [8.878, 2.56, 21.943], [4.881, 6.054, 23.531], [2.216, 0.807, 22.424], [3.629, 2.563, 21.945], [8.839, 6.195, 19.88], [7.471, 7.805, 22.425], [3.704, 2.506, 19.741], [1.1, 6.054, 22.134], [10.008, 7.993, 19.95], [7.794, 6.168, 18.205], [7.512, 7.803, 20.303], [9.003, 2.32, 19.827], [8.836, 4.313, 23.901], [3.632, 9.553, 21.939], [1.099, 2.556, 22.134], [2.809, 1.966, 17.974], [8.354, 8.519, 14.986], [2.856, 4.335, 20.182], [8.228, 4.239, 20.229], [1.066, 0.925, 18.453], [10.474, 8.111, 16.986], [10.131, 9.554, 23.53], [3.634, 6.193, 19.728], [0.781, 7.803, 23.951], [0.775, 0.807, 23.952], [4.881, 2.556, 23.53], [5.222, 5.886, 18.562], [0.779, 4.303, 23.951], [10.496, 5.74, 18.698], [3.588, 7.806, 23.893], [3.696, 9.586, 19.791], [10.13, 2.556, 23.528], [6.178, 7.752, 18.501], [6.89, 0.972, 16.738], [5.025, 1.109, 17.386], [6.355, 9.554, 22.131], [8.878, 6.057, 21.942], [6.177, 8.276, 14.404], [6.986, 3.928, 14.487], [2.534, 2.136, 15.376], [10.158, 9.965, 14.771], [6.208, 4.499, 16.952], [0.724, 3.704, 15.867], [4.812, 9.276, 17.933], [9.253, 0.684, 17.962], [5.719, 2.044, 13.731], [4.754, 8.547, 11.828], [0.194, 2.854, 18.763], [9.093, 1.67, 15.442], [7.3, 8.743, 11.832], [2.659, 6.716, 17.997], [3.941, 0.295, 15.921], [9.443, 8.77, 10.83], [3.892, 8.344, 14.284], [2.917, 8.815, 16.363], [1.381, 8.474, 14.45], [9.612, 3.477, 14.038]]}, "structure_after_r2SCAN": {"cell_angstrom": [10.5, 10.5, 29.0], "elements": "Si Si O O Si O O Si O Si Si Si O O O O Si Si O O O O Si O O O O O Si O Si O O O O O Si O Si O Si O O O O O O O O O Si O Si Si Si Si O Si O O O O O Si Si O O O O O O Si O O O O O O Hf O O O O O Hf O O Hf O Hf O O Hf O O O Hf Hf O Hf Hf O O Hf O O O O Hf Hf O Hf Hf Hf O O O O Hf O O O O O O O Hf O Hf Hf O O Hf O O O O Hf Hf Hf O Hf O O Sm O Nd Nd Nd O O O Sm O O O O O O Nd O Nd O Nd", "tags": "10011110111001011101001010100101101010011100011111101000111000010011101011221221211222222111112112122221121222212121111222111111212221212121112211111111111111111111", "positions_angstrom": [[6.598, 4.852, 13.246], [10.06, 7.42, 6.144], [2.42, 7.739, 7.282], [3.603, 7.942, 9.561], [2.272, 1.079, 12.223], [0.546, 3.501, 9.237], [6.359, 5.273, 10.048], [6.4, 3.985, 6.69], [9.271, 10.256, 12.431], [8.089, 1.366, 16.718], [8.711, 1.127, 11.811], [7.18, 6.887, 5.837], [9.618, 8.591, 7.196], [4.994, 2.733, 18.362], [2.889, 2.609, 8.206], [0.67, 9.492, 9.707], [10.013, 3.237, 10.424], [7.737, 4.767, 9.399], [6.654, 5.325, 5.748], [10.286, 4.336, 11.624], [2.307, 5.9, 5.486], [6.117, 7.909, 5.107], [5.06, 4.744, 10.851], [0.992, 3.598, 6.68], [4.251, 3.843, 9.816], [8.722, 7.001, 5.278], [9.93, 6.925, 12.188], [6.251, 1.048, 8.254], [8.091, 9.01, 7.56], [5.642, 3.967, 12.176], [3.432, 8.661, 8.132], [2.119, 1.043, 10.55], [3.525, 1.951, 12.84], [0.709, 1.144, 8.128], [8.462, 3.458, 9.992], [4.889, 4.062, 7.26], [9.27, 5.649, 11.599], [2.571, 5.163, 7.961], [4.986, 8.916, 5.732], [2.23, 7.602, 11.886], [1.587, 0.176, 9.202], [2.642, 10.038, 12.597], [0.806, 8.001, 5.24], [0.138, 6.085, 6.905], [6.625, 2.439, 6.109], [5.479, -0.333, 10.332], [7.678, 0.964, 10.568], [8.088, 5.035, 12.557], [10.018, 1.79, 11.076], [8.786, 5.928, 10.008], [3.622, 7.438, 11.083], [2.778, 10.134, 8.125], [2.357, 8.57, 13.198], [1.266, 2.675, 8.015], [3.678, 4.028, 8.326], [6.469, 0.862, 6.629], [4.037, 5.9, 11.21], [5.915, 9.34, 11.688], [5.903, 6.215, 13.505], [7.447, 4.266, 7.889], [7.717, 10.283, 6.573], [4.834, 8.659, 7.338], [3.55, 8.438, 5.045], [6.753, 0.208, 9.53], [1.484, 5.181, 6.735], [7.299, 7.582, 7.323], [1.051, 1.563, 13.248], [7.796, 9.494, 9.047], [7.987, 2.076, 12.864], [5.354, 0.035, 5.704], [5.919, 10.213, 13.061], [2.321, 7.546, 5.667], [2.124, 0.666, 20.092], [8.032, 2.854, 17.502], [3.282, 4.063, 23.713], [5.728, 7.557, 23.761], [7.646, 8.563, 17.844], [6.047, 5.805, 21.949], [7.164, 0.558, 22.229], [2.008, 7.467, 20.157], [3.326, 5.802, 21.753], [6.157, 6.951, 16.289], [1.692, 9.283, 18.383], [8.581, 9.305, 21.752], [7.165, 4.056, 22.235], [8.535, 7.558, 23.71], [3.281, 0.558, 23.704], [1.916, 7.554, 22.23], [5.723, 0.553, 23.754], [9.882, 4.059, 17.234], [7.369, 0.581, 20.07], [0.914, 0.244, 16.281], [8.498, 9.417, 19.533], [4.588, 2.591, 15.725], [8.529, 0.56, 23.705], [8.926, 5.181, 15.806], [0.73, 7.374, 18.479], [9.829, 5.805, 23.338], [4.534, 7.671, 19.867], [1.916, 4.057, 22.235], [4.581, 9.303, 23.332], [6.046, 2.308, 21.946], [0.801, 9.306, 21.951], [8.358, 7.146, 16.392], [4.542, 0.457, 19.3], [5.726, 4.052, 23.764], [9.974, 0.327, 19.891], [8.575, 2.311, 21.752], [4.578, 5.804, 23.34], [1.913, 0.557, 22.233], [3.326, 2.313, 21.754], [8.567, 5.961, 19.702], [7.167, 7.555, 22.234], [3.452, 2.272, 19.578], [0.797, 5.805, 21.944], [9.719, 7.761, 19.741], [7.602, 5.866, 18.004], [7.216, 7.538, 20.104], [8.684, 2.078, 19.658], [8.533, 4.063, 23.71], [3.329, 9.303, 21.748], [0.796, 2.306, 21.943], [2.585, 1.723, 17.785], [8.088, 8.353, 14.883], [2.576, 4.087, 19.98], [7.935, 3.997, 20.058], [0.801, 0.71, 18.301], [10.258, 7.896, 16.778], [9.828, 9.305, 23.34], [3.354, 5.948, 19.526], [0.478, 7.553, 23.76], [0.472, 0.557, 23.762], [4.578, 2.306, 23.339], [4.986, 5.627, 18.44], [0.476, 4.053, 23.761], [10.275, 5.496, 18.572], [3.285, 7.556, 23.703], [3.408, 9.329, 19.591], [9.827, 2.306, 23.337], [5.887, 7.503, 18.297], [6.598, 0.832, 16.428], [4.734, 0.91, 17.212], [6.052, 9.304, 21.941], [8.575, 5.808, 21.752], [5.79, 8.161, 14.383], [6.828, 3.854, 14.492], [2.308, 1.99, 15.238], [9.775, 9.9, 14.712], [5.997, 4.254, 16.892], [0.57, 3.507, 15.819], [4.499, 9.021, 17.678], [8.92, 0.436, 17.758], [5.586, 1.87, 13.738], [4.714, 8.277, 11.911], [-0.099, 2.597, 18.616], [8.91, 1.592, 15.36], [7.249, 8.519, 11.514], [2.4, 6.503, 17.803], [3.726, 0.129, 15.663], [9.44, 8.612, 10.832], [3.49, 8.047, 14.25], [2.445, 8.802, 16.168], [1.056, 8.655, 14.144], [9.416, 3.471, 14.041]]}, "notes_on_the_results": {"known_limit": "Where our DFT code holds a lanthanide's 4f shell in the core, it uses pslibrary's PAW files with an added f projector. That projector was set by agreement with VASP, so a repeat in VASP isn't wholly independent. "}, "run_times": ["melt and quench of 2 cells with the learned potential PET-MAD, 64 runs (164 atoms): 2,916 to 4,838 s each on 4 vCPUs (AMD EPYC, Intel Xeon).", "r²SCAN relaxation in our DFT code, 128 runs (164 atoms): 154 to 1,115 s each on 16 vCPUs (AMD EPYC, Intel Xeon).", "HSE06 single point in our DFT code, 4 runs (164 atoms): 474 to 1,267 s each on 16 vCPUs (AMD EPYC, Intel Xeon)."]}